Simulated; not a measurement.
{"formula": "NaInTe2", "space_group": "I4/mcm", "property": "the gap and the moments in a hybrid functional", "method": {"name": "a hybrid functional, starting from the crystal as relaxed in r²SCAN+rVV10", "program": "dft", "settings": {"hybrid": "r2SCAN0"}, "run_in": "r²SCAN0", "as_run": ["The DFT code calculated the crystal as relaxed in r²SCAN+rVV10, with no atom moved, in r²SCAN0, which has 25% exact exchange at every range, with the rest of exchange and correlation from r²SCAN."], "in_general": "Bands and any moments are made self-consistent in the hybrid from the ground state's magnetic order, with atoms held and without spin–orbit coupling. The less a crystal screens, the more exact exchange it needs. In our tests against 125 nonmagnetic solids' measured gaps, HSE06 was mostly nearer where PBE0 gave under 5 eV, which averaged 0.5 too wide. PBE0 was nearer above. Beyond 6.5 eV both fell short. The DFT code gives the levels and the moments, and our own scripts find the band edges among them.", "caveats": ["Spin–orbit coupling, which is left out, may narrow this gap. In our tests on 257 tellurides, pooled over methods from PBE and r²SCAN to hybrids and G₀W₀, it took 0.2 eV off the gap in the median, and up to 0.6."]}, "notes": ["The DFT code calculated the crystal as relaxed in r²SCAN+rVV10, with no atom moved, in r²SCAN0, which has 25% exact exchange at every range, with the rest of exchange and correlation from r²SCAN."], "values": {"band_gap_by_r²SCAN0_in_eV": 2.18}, "structure": {"cell": {"a": 8.279, "c": 7.198}, "sites": [["Na", "4a", 0, 0, 0.25], ["In", "4b", 0, 0.5, 0.25], ["Te", "8h", 0.1855, 0.6855, 0]], "relaxed_in": "r²SCAN+rVV10", "starting_structure": "a measured one from the Crystallography Open Database"}, "notes_on_the_results": {"notes": ["Band gap (r²SCAN0): 2.18 eV, indirect, from a point near k = (0.19, 0.19, 0) to the zone-boundary point k = (1, 0, 0). The least direct gap is 2.39 eV, at the zone-boundary point k = (1, 0, 0). Spin–orbit coupling, which is left out, may narrow this gap. In our tests on 257 tellurides, pooled over methods from PBE and r²SCAN to hybrids and G₀W₀, it took 0.2 eV off the gap in the median, and up to 0.6. r²SCAN+rVV10's own gap is 0.96 eV, and its least direct gap is 1.11 eV. Here k is in the reciprocal axes of the conventional cell."]}, "run_times": {"this_calculation": ["r²SCAN0 single point (8 atoms, 4×4×4 k-mesh): 18 s on 16 vCPUs (AMD EPYC).", "r²SCAN0 single point with band energies (8 atoms, 4×4×4 k-mesh, bands at 4 k-points): 40 s on 16 vCPUs (Intel Xeon).", "Together these used 15 vCPU-minutes."]}}